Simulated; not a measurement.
{"formula": "Tl2PdBr3Cl", "space_group": "Amm2", "property": "refractive index and optical absorption", "method": {"name": "r²SCAN+rVV10 by independent particles, moved to HSE06's gap, without excitons, local fields, phonons or spin–orbit coupling", "program": "dft", "known_error": "In our tests on 54 crystals with direct gaps over 1.2 eV, it missed the refractive index measured below the gap by 3% on average, while Abbe numbers were about a quarter too high, and absorption near the edge was often only half the measured."}, "notes": ["If p, d or f levels of Tl form a band edge, spin–orbit coupling mixes them, which can brighten a weak or forbidden transition, though not one that parity forbids, and can shrink the spread between polarisations.", "The onsets share the error of HSE06's gap. We have no test on such crystals, and in our tests on nine compounds of Pd, Pt or Ir without moments, none an oxide, fluoride or chloride, HSE06 missed the measured gap by 0.3 eV on average, either way.", "In our tests on five halides of Tl or Pb, HSE06's gap with the coupling was 0.4 to 1.0 eV narrower than the measured one.", "Coordinates of k are in the reciprocal axes of the conventional cell."], "caution": "Some of these results are doubtful; see the notes after them.", "structure": {"cell": {"a": 4.228, "b": 10.113, "c": 10.563}, "sites": [["Tl", "4d", 0, 0.2413, 0], ["Pd", "2b", 0.5, 0, 0.2501], ["Br", "2b", 0.5, 0, 0.4808], ["Br", "4e", 0.5, 0.2428, 0.2498], ["Cl", "2b", 0.5, 0, 0.0296]], "relaxed_in": "r²SCAN+rVV10", "starting_structure": "a calculated one from the Open Quantum Materials Database"}, "values": {"refractive_index_at_long_wavelengths": 2.11, "electronic_permittivity": 4.46, "refractive_index_at_589_nm": 2.22, "refractive_index_at_589_nm_by_polarisation": {"along a": 2.05, "along b": 2.3, "along c": 2.29}, "birefringence_at_long_wavelengths": 0.187, "birefringence_at_589_nm": 0.241, "abbe_number": null, "onset_of_direct_absorption_at_1_per_μm_eV": 3.18, "onset_above_band_gap_eV": 1.67, "onset_of_direct_absorption_at_10_per_μm_eV": 3.67, "direct_absorption_at_589_nm_per_μm": 0, "efficiency_of_an_ideal_solar_cell_0.5_μm_thick_by_direct_absorption_percent": 4.1}, "ground_state": {"method": "r²SCAN+rVV10", "program": "dft", "energy_above_hull_meV_per_atom": 11, "magnetic_order": "none"}, "notes_on_the_results": {"notes": ["Every transition is moved up by 0.90 eV, which makes the least direct gap 2.18 eV, as in HSE06. The band gap in HSE06 is 1.51 eV, and without phonons nothing is absorbed between the two.", "The transition across r²SCAN+rVV10's least direct gap, at a point near k = (0.16, 0, 1), is forbidden or nearly so: its Kane energy 2|p|²/m is under 0.01 eV. The first transition at that point whose mean Kane energy is 1 eV or more lies 2.27 eV higher.", "Direct absorption that is under 1 per μm, but can still matter in a thick piece, begins at the least direct gap of 2.18 eV.", "Some polarisation reaches 1 per μm at 2.99 eV, and at 4.46 eV all of them do, a spread of 1.47 eV. By axis, it is first reached at 4.46 eV along a, 3.14 eV along b and 2.99 eV along c.", "Up to 9 eV, the mean ε₂, smoothed by 0.1 eV, has a peak of 6.9 at 6.4 eV.", "The mean index rises by 0.0839 from 656 to 486 nm, for an Abbe number of 14.5, which doesn't count, since the crystal absorbs at or near those wavelengths.", "Sunlight (AM1.5G) offers 28.7 mA/cm² above the band gap of 1.51 eV, of which a film 500 nm thick on a mirror, with no reflection at its front, absorbs 3.8 by direct transitions. With only the radiative loss of a perfect absorber with that gap, a film's efficiency would be 4.1%. With so indirect a gap a real film also absorbs with a phonon's help, as silicon does, and could be far more efficient.", "Spin–orbit coupling, which is left out, narrows the least direct gap by 0.08 eV, and may move the onsets by as much. The absorption at 589 nm could then be much stronger.", "The remaining notes are on the crystal's structure and ground state.", "In our tests on compounds of Rh, Ir, Pd, Pt or Au with oxygen or a halogen, so narrow a gap in r²SCAN+rVV10 was typically 45 to 65% narrower than HSE06's, which may itself be too wide."]}, "run_times": {"this_property": ["HSE06 single point with band energies (7 atoms, 64 k-points, bands at 1 k-point): 18 s on 16 vCPUs (Intel Xeon).", "r²SCAN+rVV10 single point with independent-particle optics (7 atoms, 168 k-points, 84-point k-mesh for the optics, 81 bands, k·p interpolation between the k-points): 71 s on 4 vCPUs (Intel Xeon).", "r²SCAN+rVV10 single point with independent-particle optics (7 atoms, 168 k-points, 1 k-point for the optics, 17 empty bands): 33 s on 4 vCPUs (Intel Xeon).", "Together these used 12 vCPU-minutes."]}}